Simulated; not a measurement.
{"formula": "Ba6Bi2SbAs", "space_group": "P2_1/c", "property": "band gap", "method": {"name": "HSE06, without phonons or spin–orbit coupling, but for the values that name the coupling", "program": "dft", "known_error": "In our tests on 56 compounds of Tl, Pb or Bi, HSE06 without spin–orbit coupling missed the measured gap by 0.5 eV on average, and was usually too wide."}, "notes": ["The change that spin–orbit coupling makes to the gap is from HSE06 made self-consistent with it.", "In our tests on 16 gaps under 4 eV, HSE06 with the coupling was 0.2 eV narrower than measured on average, and it can be 1 eV narrower in an ionic crystal."], "structure": {"cell": {"a": 8.48, "b": 9.148, "c": 14.705, "beta": 125.13}, "sites": [["Ba", "4e", 0.1251, 0.1823, 0.4336], ["Ba", "4e", 0.2535, 0.6948, 0.4304], ["Ba", "4e", 0.3985, 0.0697, 0.257], ["Bi", "4e", 0.2215, 0.0807, 0.7494], ["Sb", "2a", 0, 0, 0], ["As", "2d", 0.5, 0, 0.5]], "relaxed_in": "r²SCAN+rVV10", "starting_structure": "a calculated one from the Alexandria database"}, "values": {"band_gap_eV": 1.13, "gap_type": "direct", "valence_top_at": "Γ", "conduction_bottom_at": "Γ", "least_direct_gap_eV": 1.13, "band_gap_with_spin_orbit_eV": 0.88, "least_direct_gap_with_spin_orbit_eV": 0.88}, "ground_state": {"method": "r²SCAN+rVV10", "program": "dft", "energy_above_hull_meV_per_atom": 56, "band_gap_eV": 0.94, "band_gap_with_spin_orbit_eV": 0.75, "magnetic_order": "none"}, "notes_on_the_results": {"notes": ["The coupling changes the ground state's gap by at most a third, and on average narrows its direct gaps by under a third of the least one, so the bands are taken not to be inverted by it."]}, "run_times": {"this_property": ["HSE06 single point with band energies, 2 runs (20 atoms): 29 s (8 k-points, bands at 5 k-points) and 32 s (12 k-points, bands at 7 k-points) on 32 vCPUs (AMD EPYC).", "HSE06+SOC single point (20 atoms, 12 k-points): 1.9 min on 32 vCPUs (AMD EPYC).", "Together these used 94 vCPU-minutes."]}}